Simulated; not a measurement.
{"formula": "GeO2", "space_group": "P4_2/mnm", "property": "band gap's change with temperature", "method": {"name": "the non-adiabatic theory of Allen, Heine and Cardona, with r²SCAN's electrons and harmonic phonons from displaced atoms in a supercell, and a learned potential's thermal expansion", "program": "VASP 6.6.1, with our DFT code for the Born charges, the electronic permittivity and the expansion's effect on the gap; UPET 0.3.1 for the learned potentials; phonopy 4.13.0 to test the phonons; and our own scripts for the force constants, the longest polar waves, Fröhlich's estimate and the expansion", "known_error": "In our tests on tetrahedral group IV, III–V and II–VI semiconductors, 12 slopes near 300 K were typically 12% off measurement, mostly too gentle, and 15 zero-point shifts 40% off (most against the values in Miglio et al., arXiv:2011.12765), mostly too large in size, but other crystals may err far more: in LiH the method missed nearly all of the gap's measured fall from 0 to 300 K."}, "notes": ["Each shift, and each change of the cell, is from the static crystal, whose atoms are at rest. A band edge's shift is positive upward in energy. The edges' wave vectors are the ground state's, and a real or warm crystal may order its valleys otherwise. Excitons, spin–orbit coupling and the phonons' anharmonicity are left out.", "The thermal expansion is by the quasi-harmonic approximation to first order, in the learned potential PET-OMAD, on a structure that the potential relaxed and DFT didn't. Its strains are put on the cell that is given, and DFT gives their effect on the gap.", "Such potentials' expansions are typically 10 to 20% off measurement, and sometimes far more, and they often err on which axis expands more.", "The phonons were calculated in one supercell, of 48 atoms and with one wave vector for its electrons, and interpolated to a mesh of 22×22×32, with a correction for longer polar waves.", "A broadening of the levels by 20 meV leaves the polar phonons' part of the slope unsure by about 20%, and usually too steep.", "Fröhlich's binding, αħω, is what the field of the polar phonons alone would give a carrier at its band edge, and is only for comparison. Its mass is the square of the mean of √m over directions and over the edge's bands, a polar phonon's energy from the edge.", "The gap at 300 K is the ground state's gap plus the shift, so it has that gap's error.", "The remaining notes are on the crystal's structure and ground state.", "The gap in r²SCAN is typically 20 to 30% too narrow, by our tests."], "values": {"slope_at_300_K_meV_per_K": -0.51, "zero_point_shift_meV": -478, "shift_at_300_K_meV": -546, "change_from_0_to_300_K_meV": -68, "band_gap_at_300_K_in_r²SCAN_eV": 1.97, "by_vibrations_at_a_fixed_lattice": {"slope_at_300_K_meV_per_K": -0.3, "zero_point_shift_meV": -368, "shift_at_300_K_meV": -405}, "by_thermal_expansion": {"slope_at_300_K_meV_per_K": -0.22, "zero_point_shift_meV": -110, "shift_at_300_K_meV": -142}, "valence_edge_at_a_fixed_lattice": {"at": "Γ", "slope_at_300_K_meV_per_K": 0.17, "zero_point_shift_meV": 227, "shift_at_300_K_meV": 248}, "conduction_edge_at_a_fixed_lattice": {"at": "Γ", "slope_at_300_K_meV_per_K": -0.12, "zero_point_shift_meV": -141, "shift_at_300_K_meV": -157}, "frohlich_coupling": {"hole": 2.5, "electron": 1.1}, "frohlich_binding_meV": {"hole": 216, "electron": 96}, "frohlich_mass_m_e": {"hole": 1.4, "electron": 0.27}, "mean_electronic_permittivity": 4.0, "mean_static_permittivity": 12.4, "mean_polar_phonon_meV": 87, "mean_phonon_meV": 57, "rms_displacement_along_one_axis_pm": {"O": {"0 K": 4.8, "300 K": 6.1}, "Ge": {"0 K": 3.1, "300 K": 4.9}}, "volume_change_in_a_learned_potential_percent": {"0 K": 0.83, "300 K": 1.1}, "axes_change_at_300_K_in_a_learned_potential_percent": {"a": 0.43, "c": 0.25}}, "measured": ["The measured band gap is 4.68 eV, at 10 K, by optical absorption, taken here to be of the form with space group P4_2/mnm (quoted by Niedermeier et al., arXiv:2011.08928, 2020).", "A measured gap includes the effects of vibrations and of spin–orbit coupling, which usually narrow it, and an optical one is lower again by the exciton's binding. Where the gap is indirect, a value that isn't said to be direct or indirect may be the lowest direct gap.", "Measured: band gap 4.68 eV (rutile, 10 K, optical absorption).", "Measured: band gap 4.68 eV (rutile).", "Measured: band gap 4.6 eV (rutile).", "Measured: electronic permittivity 4.4 (along c).", "Measured: electronic permittivity 4.1 (in the basal plane).", "Measured: static permittivity 14.5 (single crystal, in the basal plane, infrared reflectance)."], "structure": {"cell": {"a": 4.411, "c": 2.87}, "sites": [["Ge", "2a", 0, 0, 0], ["O", "4f", 0.306, 0.306, 0]], "relaxed_in": "r²SCAN", "starting_structure": "a measured one from the Crystallography Open Database"}, "ground_state": {"method": "r²SCAN", "program": "our DFT code", "energy_above_hull_meV_per_atom": 0, "band_gap_eV": 2.51, "magnetic_order": "none"}, "notes_on_the_results": {"notes": ["A second learned potential, PET-MAD, gives its own expansion, likewise of a structure that it relaxed, which moves the gap by −111 meV at 0 K and −141 meV at 300 K, with a slope of −0.207 meV/K.", "Halving that mesh moves the shifts at 0 and 300 K by 11 and 10 meV, and the slope by 0.01 meV/K.", "In VASP's runs for the vibrations, the gap between the wave vectors of the ground state's edges is 2.48 eV before any shift."]}, "run_times": {"this_property": ["Our DFT code, r²SCAN single point, 8 runs (6 atoms): from 3 s (250 k-points) to 8 s (648 k-points) on 4 vCPUs, summing to 31 s.", "Our DFT code, r²SCAN DFPT permittivity and Born charges with their ground state (6 atoms, 250 k-points, 360-point k-mesh for the field's response in a reduced basis): 2.4 min on 4 vCPUs (Intel Xeon).", "The learned potential PET-OMAD, relaxation, and quasi-harmonic phonons in supercells (6-atom unit cell): 43 s on 4 vCPUs (AMD EPYC).", "Our DFT code, r²SCAN single point with band energies, 7 runs (6 atoms): from 2 s to 5 s (both of those: 144 k-points, bands at 60 k-points) on 4 vCPUs, summing to 22 s.", "The learned potential PET-MAD, relaxation, and quasi-harmonic phonons in supercells (6-atom unit cell): 61 s on 4 vCPUs (AMD EPYC)."]}}